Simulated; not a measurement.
{"formula": "Ba2In", "space_group": "Pnma", "property": "magnetic moments under pressure", "method": {"name": "r²SCAN, from cells of slightly less and more volume with the shape and atoms relaxed, at 0 K", "program": "dft", "known_error": "In our tests of r²SCAN on three strongly magnetic metals, the net moment's fall with pressure was within 12% of the measured one in two of them, but three times too small in YFe₂, and in 29 crystals whose d ln m/d ln V was 1 or more, another meta-GGA found no magnetic order in half, and typically differed by a factor of two in the rest."}, "caution": "Some of these results are doubtful; see the notes after them.", "values": {"log_moment_slope_with_log_volume": 10.9, "hydrostatic_bulk_modulus_GPa": 12.9}, "structure": {"cell": {"a": 8.243, "b": 5.926, "c": 10.975}, "sites": [["Ba", "4c", 0.0198, 0.25, 0.1899], ["Ba", "4c", 0.1729, 0.25, 0.5752], ["In", "4c", 0.2361, 0.25, 0.8955]], "relaxed_in": "r²SCAN", "starting_structure": "a calculated one from the Materials Project"}, "ground_state": {"method": "r²SCAN", "program": "dft", "energy_above_hull_meV_per_atom": 10, "magnetic_order": "ferromagnetic", "kind_of_order_is_decided_in_this_method": false}, "notes_on_the_results": {"notes": ["With 2% less and more volume (steps of 0.02 in ln V), and the shape and atoms relaxed, in the same magnetic order, the pressure changes by +0.28 and −0.24 GPa, which is a bulk modulus of 12.9 GPa. Each 1% of volume changes a by 0.77%, b by 0.06% and c by 0.17%.", "The integral of the spin density's size, which is 0.17 μB per atom, changes by −21.24% when squeezed and by +22.45% when stretched, so d ln m/d ln V is 10.92. The net moment changes by −0.107 and +0.112 μB per formula unit.", "Its elastic constants give a hydrostatic bulk modulus of 12.2 GPa instead, so the modulus and any slopes are rough.", "The remaining notes are on the crystal's structure and ground state.", "Learned potentials relaxed some other structures of this formula and put them higher, and DFT didn't calculate them, so one may still be lower.", "The magnetic order is undecided, since the lowest states are too close to rank with confidence. DFT often gives a metal weak moments that the real one lacks, so this one's may not be real."]}, "run_times": {"this_property": ["r²SCAN relaxation in a fixed cell, 8 runs (12 atoms, 168 k-points, spin-polarised): from 48 s (1 step) to 2.1 min (4 steps) on 16 vCPUs (AMD EPYC), summing to 10 min."]}}